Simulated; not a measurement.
{"formula": "Ti3VGa2", "space_group": "P-3m1", "property": "optical response and colour of a metal", "method": {"name": "r²SCAN", "program": "dft", "known_error": "In our tests on 21 metals, its reflectance near 633 nm missed the measured one by 4 percentage points in the median, but by 19 to 28 in copper, TiN and AuAl₂, and in an earlier test by 38 in VN."}, "notes": ["The spectrum is that of independent particles, without local fields or spin–orbit coupling. The free electrons' damping isn't calculated, but taken as 0.1 eV. The transitions between bands are smeared by 0.1 eV, and their lifetimes, which would smooth peaks and dips, are left out.", "A reflectance is a flat surface's at normal incidence, and the colour is that of its mirror reflection in daylight. They and ε are means over polarisations. The film is free-standing and has that mean ε, and the sunlight is AM1.5G. The sphere is far smaller than the wavelength, and a value for a range is a mean over photon energy.", "These are the figures of the magnetic order that is given, and can change much with that order. The plasma energy and colour can be far off if the moments are false.", "The lowest plasmon is taken as the first energy at which ε₁ rises through zero with an ε₂ under 2, or under 5 if that zero is sharp. The strongest peak of energy loss can lie far higher. Over 8 eV ε₁ often grazes zero, so the plasmon can be many eV wide, and another zero could have counted. Its energy hasn't been tested against measurement.", "The remaining notes are on the crystal's structure and ground state.", "r²SCAN can give a metal moments that are too large, or that the real one lacks, and can choose the wrong order."], "caution": "The crystal's structure or ground state is in some doubt; see the notes after the results.", "values": {"unscreened_plasma_energy_of_free_electrons_eV": 2.36, "least_unscreened_plasma_energy_over_polarisations_eV": 2.04, "polarisation_of_plasmon_and_onset": "along c", "lowest_plasmon_eV": 17.56, "interband_onset_eV": null, "reflectance_percent": {"450 nm": 54, "550 nm": 54, "633 nm": 54, "650 nm": 54}, "permittivity_at_633_nm": {"ε1": 7.6, "ε2": 26}, "interband_ε2": {"0.5 eV": 20, "0.75 eV": 29, "1 eV": 26, "1.25 eV": 29, "1.5 eV": 28, "2 eV": 25, "3 eV": 19, "5 eV": 7.3}, "colour_CIELAB": {"L*": 78, "a*": 0, "b*": 0, "C*": 1}, "sunlight_absorbed_by_an_opaque_piece_percent": 46, "daylight_through_a_10_nm_film_percent": 18, "width_of_hyperbolic_range_eV": 0.0, "absorption_of_a_small_sphere_in_water_um2_per_um3": {"400 to 700 nm": 11, "700 to 1350 nm": 3.6}, "mean_interband_ε2_from_800_to_2500_nm": 27}, "structure": {"cell": {"a": 4.464, "c": 5.398}, "sites": [["Ti", "1a", 0, 0, 0], ["Ti", "2d", "1/3", "2/3", 0.2794], ["V", "1b", 0, 0, 0.5], ["Ga", "2d", "1/3", "2/3", 0.7683]], "relaxed_in": "r²SCAN", "starting_structure": "a guess, made by putting other elements into another crystal's structure, and relaxing or resizing it with learned potentials"}, "ground_state": {"method": "r²SCAN", "program": "dft", "energy_above_hull_meV_per_atom": 0, "magnetic_order": "ferromagnetic"}, "notes_on_the_results": {"notes": ["The free electrons' plasma energy is 2.36 eV (2.0 across c and 2.9 along c). The plasmon is given for light polarised along c, where the crystal conducts best. That polarisation's ε₁ first rises through zero at 0.51 eV, but with an ε₂ of 19 that is too damped to count as a plasmon. The lowest zero that is sharp, or has little loss, is the plasmon at 17.56 eV.", "Up to 8 eV, the mean ε₂ of the transitions between bands has a local peak of 29 at 1.4 eV. For light polarised along c, the ε₂ of the transitions between bands is already over 1 at 0.3 eV, the lowest energy that is looked at, so no onset is given. A clear window, in which it stays under 1 just above the plasmon, is looked for only where the plasmon lies under 5 eV.", "The absorption of a small sphere of it in water has no strong, clear peak between 0.5 and 5 eV, but rises to 67 μm² per μm³ by 5 eV. The sphere's plasmon needs ε₁ near −3.5 and a small ε₂.", "From 5.22 eV to 5.66 eV, ε₁ is negative for one polarisation and positive for another, and that is the widest of several such stretches. But to count as hyperbolic it has to be larger in size than ε₂ in both, and no such range is 0.05 eV wide. Within that stretch it comes nearest at 5.38 eV, where ε is 0.66 + 7.4i across c and −0.64 + 7.2i along c.", "The remaining notes are on the crystal's structure and ground state.", "Learned potentials relaxed some other structures of this formula and put them higher, and DFT didn't calculate them, so one may still be lower."]}, "run_times": {"this_property": ["r²SCAN single point with independent-particle optics (6 atoms, 1,152 k-points, 49 empty bands, k·p interpolation between the k-points, spin-polarised): 16 min on 4 vCPUs (AMD EPYC)."]}}